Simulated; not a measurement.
{"material": "amorphous SiO₂/largely crystalline HfO₂ with an oxide layer of 75% Ce and 25% Ta", "family": "dipole layers between amorphous silica and largely crystalline hafnia", "design": {"dopant": "Ce", "codopant": "Ta", "share": 25}, "added_cations_1e14_per_cm2": {"Ce": 5.44, "Ta": 1.81}, "method": "Learned potentials made this structure. NEP89 quenched the two films, and PET-MAD relaxed them, and then, with every mass set to 25 u, melted the middle of the stack at 5000 K, held it at 3200 K for 4.5 ps, cooled it to 1400 K in 9 ps and then to 100 K, and relaxed it. r²SCAN at 500 eV (PAW, Γ point, dipole correction) then relaxed it for up to 12 steps, towards 0.12 eV/Å. Atoms tagged 0 stayed where the potentials put them, and those tagged 2 moved as one body. The undoped stacks' and crystalline oxides' values were calculated beforehand in the DFT code, with the same PAW files. A threshold shift is the vacuum step of a blank, which is the same stack with a layer of HfO₂, less this stack's.", "check_against_measurements": "This method missed its check: for six elements, differences between mean shifts were 0.32 V off, where 0.25 was allowed and predicting no change gives 0.44. That supports a large change's direction, and not its size. The other quantities are unchecked. No measured shift was compared for Ce.", "limits": "There is no silicon channel, gate metal or fixed charge, and the layer was put at the interface by hand. The potentials have no explicit long-range electrostatics. PET-MAD's energies favour large dipoles more than r²SCAN's do, so it probably exaggerates differences between layers. The slab's free faces can set its gap. The melt's height is fixed by an assumed volume for each oxide, which the added thickness mostly repeats.", "note": "This is one small glass. Its step scatters from glass to glass by 0.6 to 1.2 V, depending on the layer, so only the mean of many is a prediction. A state's shares are as the DFT code divides it among the atoms, and another division would give other shares.", "zero_of_the_shifts": "The blank only adds HfO₂ to HfO₂, which should shift nothing, yet its vacuum step lies 0.26 ± 0.05 V from that of the stack with no layer, for an unknown cause. So the zero of these shifts is unsure by about that much, and those from the blank were mostly more negative than the measured ones.", "threshold_shift_of_all_cells_V": {"mean": -0.373, "standard_error": 0.055, "cells": 120, "mean_from_the_stack_with_no_layer": -0.098}, "r2SCAN": {"vacuum_step_hafnia_less_silica_eV": -0.698, "slab_gap_eV": 1.148, "highest_filled_state_shares": {"O": 0.95, "Si": 0.0, "Hf": 0.05, "Ce": 0.0, "Ta": 0.0}, "lowest_empty_state_shares": {"O": 0.04, "Si": 0.0, "Hf": 0.0, "Ce": 0.96, "Ta": 0.0}, "threshold_shift_V": -1.127, "largest_force_left_eV_per_angstrom": 0.317, "dopants": {"Ce": {"effective_coordination_number": 5.11, "oxygen_bond_angstrom": 2.238, "share_of_its_oxygens_on_Si": 0.43, "share_of_its_oxygens_on_Hf": 0.35}, "Ta": {"effective_coordination_number": 4.98, "oxygen_bond_angstrom": 1.955, "share_of_its_oxygens_on_Si": 0.09, "share_of_its_oxygens_on_Hf": 0.64}}, "Si_O_Si_bridges": 43, "oxygens_on_one_Si": 10, "O_O_bonds": 0}, "structure_from_the_learned_potentials": {"cell_angstrom": [10.5, 10.5, 29.0], "elements": "O Si O O O O O O Si Si O O O Si O O O Si O O Si O O O Si Si O Si Si Si Si O O O O O O Si Si O Si O Si O O O O O Si Si O O O Si O O O Si O O Si O Si O O Si Si O O O O O Hf O O O Hf O O O O O O O O O Hf O Hf O O O O O O O Hf O O O O O Hf O Hf O O O Hf O Hf Hf Hf O O O Hf O Hf Hf O O O Hf Hf O Hf O Hf O O Hf O O O Hf O Hf Hf Hf O Hf O O O O O Ce O Ce Ta O O Ce O O Ce Ce O O O O Ce O Ta O O O O", "tags": "1100001100011111010100011011000110001000100101011100010010010101011010002121112222112222121221221112211112122222121211112112212221221111121221111111111111111111111111111", "positions_angstrom": [[7.994, 4.134, 12.062], [0.666, 1.307, 9.002], [7.84, 9.416, 5.469], [8.157, 5.403, 7.259], [1.144, 0.239, 5.716], [3.814, 4.537, 5.457], [7.198, 8.636, 10.065], [6.88, 0.847, 9.453], [5.002, 1.686, 5.992], [2.759, 5.348, 6.419], [5.724, 2.92, 5.246], [5.889, 0.26, 12.695], [4.964, 9.839, 10.286], [4.642, 10.14, 11.869], [4.472, 4.097, 12.026], [7.371, 8.513, 12.841], [7.448, 3.324, 8.767], [8.986, 5.055, 11.223], [1.737, 1.59, 7.838], [3.494, 0.837, 11.908], [8.158, 5.497, 5.631], [0.932, 2.723, 5.518], [3.029, 6.828, 5.838], [9.164, 5.012, 9.616], [0.4, 8.562, 11.658], [9.995, 9.21, 8.522], [10.182, 8.788, 10.153], [1.092, 3.474, 10.937], [6.322, 9.556, 6.035], [4.019, 7.942, 6.454], [8.679, 4.283, 8.309], [4.893, 5.356, 9.835], [9.998, 8.298, 13.023], [1.177, 5.092, 6.318], [6.14, 9.698, 7.653], [0.122, 8.522, 5.473], [1.866, 7.916, 14.459], [4.744, 5.787, 8.316], [5.435, 4.437, 5.7], [9.903, 0.354, 8.571], [4.19, 4.002, 10.469], [5.652, 0.36, 5.375], [0.051, 3.935, 6.096], [7.938, 0.485, 14.468], [9.838, 3.474, 7.491], [5.027, 2.762, 9.853], [8.956, 8.503, 7.509], [1.629, 0.516, 10.033], [1.911, 0.784, 11.577], [6.234, 2.24, 8.894], [4.578, 7.365, 7.89], [5.369, 8.294, 5.622], [9.338, 4.465, 5.142], [7.232, 7.673, 11.456], [8.583, 6.984, 5.231], [2.973, 9.179, 6.363], [0.235, 2.658, 9.807], [1.333, 9.26, 6.32], [5.412, 1.902, 7.537], [2.542, 3.921, 10.336], [9.041, 8.372, 5.887], [3.994, 8.904, 12.663], [1.845, 1.586, 6.218], [1.794, 7.84, 19.112], [5.596, 4.886, 7.262], [6.336, 0.805, 14.167], [6.302, 9.818, 9.326], [3.397, 1.702, 5.809], [8.509, 6.619, 11.414], [3.217, 5.222, 8.002], [0.969, 8.95, 7.877], [6.674, 5.241, 5.002], [6.524, 7.863, 23.572], [9.445, 7.539, 18.092], [10.48, 6.124, 23.945], [0.394, 1.628, 14.877], [9.67, 0.801, 19.586], [9.612, 2.677, 20.284], [2.422, 9.62, 23.993], [5.227, 9.612, 23.942], [2.741, 4.365, 22.169], [0.021, 4.376, 21.982], [2.997, 9.485, 16.537], [4.404, 2.479, 20.314], [2.423, 6.114, 23.986], [7.997, 0.866, 22.181], [6.523, 0.863, 23.569], [7.669, 9.617, 23.998], [10.103, 4.556, 19.71], [0.028, 0.867, 21.985], [8.158, 2.758, 15.882], [10.473, 2.628, 23.936], [2.747, 0.865, 22.177], [5.319, 4.978, 14.236], [5.278, 7.857, 21.984], [7.999, 7.87, 22.188], [2.812, 6.154, 18.538], [3.173, 1.169, 14.828], [2.686, 1.219, 17.99], [5.27, 4.362, 21.976], [2.417, 2.619, 23.987], [4.172, 6.123, 20.342], [5.671, 0.761, 19.694], [4.759, 7.3, 15.215], [4.112, 1.471, 16.719], [0.029, 7.881, 21.993], [0.743, 10.102, 19.113], [7.993, 4.371, 22.176], [3.861, 6.114, 22.459], [7.664, 2.616, 23.987], [9.111, 6.12, 22.472], [1.273, 4.369, 23.565], [4.632, 5.326, 16.174], [5.276, 0.859, 21.981], [9.132, 9.548, 20.382], [5.226, 6.108, 23.937], [5.481, 7.911, 19.891], [1.143, 10.015, 12.264], [10.386, 8.091, 19.74], [7.627, 2.918, 17.962], [5.222, 2.615, 23.934], [4.907, 10.401, 17.99], [8.721, 6.695, 15.518], [1.279, 7.87, 23.575], [1.274, 0.869, 23.57], [5.557, 0.03, 15.402], [3.862, 9.616, 22.464], [7.669, 6.113, 23.996], [9.107, 2.62, 22.462], [8.942, 4.739, 18.03], [10.479, 9.628, 23.956], [3.857, 2.616, 22.458], [9.63, 4.778, 14.098], [4.422, 4.873, 18.163], [3.931, 3.415, 15.915], [5.059, 8.806, 16.501], [2.786, 6.048, 16.612], [6.519, 4.364, 23.564], [2.729, 9.771, 18.616], [9.115, 9.62, 22.476], [2.748, 7.868, 22.18], [5.196, 4.226, 19.861], [5.705, 2.332, 17.805], [9.486, 6.284, 20.401], [2.56, 5.166, 13.613], [5.824, 6.903, 11.693], [1.402, 7.308, 11.73], [0.704, 6.207, 13.69], [6.718, 5.159, 16.589], [3.778, 3.108, 13.783], [9.401, 1.206, 15.745], [7.612, 1.232, 19.202], [9.958, 9.832, 15.757], [7.616, 4.33, 14.302], [6.501, 9.522, 20.086], [1.393, 4.913, 19.152], [8.395, 8.572, 14.679], [1.704, 9.92, 14.808], [4.322, 7.853, 18.197], [6.008, 2.381, 14.168], [0.129, 4.65, 11.57], [9.555, 1.555, 17.643], [4.209, 6.768, 13.07], [6.983, 8.182, 16.693], [7.955, 6.521, 17.452], [1.442, 2.295, 12.063], [6.834, 6.73, 18.991], [7.052, 3.908, 19.593], [3.896, 9.65, 20.287]]}, "structure_after_r2SCAN": {"cell_angstrom": [10.5, 10.5, 29.0], "elements": "O Si O O O O O O Si Si O O O Si O O O Si O O Si O O O Si Si O Si Si Si Si O O O O O O Si Si O Si O Si O O O O O Si Si O O O Si O O O Si O O Si O Si O O Si Si O O O O O Hf O O O Hf O O O O O O O O O Hf O Hf O O O O O O O Hf O O O O O Hf O Hf O O O Hf O Hf Hf Hf O O O Hf O Hf Hf O O O Hf Hf O Hf O Hf O O Hf O O O Hf O Hf Hf Hf O Hf O O O O O Ce O Ce Ta O O Ce O O Ce Ce O O O O Ce O Ta O O O O", "tags": "1100001100011111010100011011000110001000100101011100010010010101011010002121112222112222121221221112211112122222121211112112212221221111121221111111111111111111111111111", "positions_angstrom": [[8.074, 4.111, 11.896], [0.655, 1.323, 8.986], [7.84, 9.416, 5.469], [8.157, 5.403, 7.259], [1.144, 0.239, 5.716], [3.814, 4.537, 5.457], [7.294, 8.693, 9.99], [6.924, 0.87, 9.425], [5.002, 1.686, 5.992], [2.759, 5.348, 6.419], [5.724, 2.92, 5.246], [6.096, 0.598, 12.48], [5.031, 9.884, 10.307], [4.788, 10.387, 11.849], [4.523, 4.011, 12.006], [7.573, 8.729, 12.718], [7.448, 3.324, 8.767], [9.07, 5.126, 11.167], [1.737, 1.59, 7.838], [3.56, 0.997, 11.818], [8.158, 5.497, 5.631], [0.932, 2.723, 5.518], [3.029, 6.828, 5.838], [9.194, 5.081, 9.562], [0.643, 8.62, 11.559], [9.995, 9.21, 8.522], [10.282, 8.792, 10.138], [1.123, 3.54, 10.862], [6.322, 9.556, 6.035], [4.019, 7.942, 6.454], [8.679, 4.283, 8.309], [4.921, 5.378, 9.842], [10.19, 8.274, 12.853], [1.177, 5.092, 6.318], [6.14, 9.698, 7.653], [0.122, 8.522, 5.473], [2.22, 8.03, 14.316], [4.744, 5.787, 8.316], [5.435, 4.437, 5.7], [9.903, 0.354, 8.571], [4.23, 4.006, 10.456], [5.652, 0.36, 5.375], [0.051, 3.935, 6.096], [8.332, 0.871, 14.114], [9.838, 3.474, 7.491], [5.033, 2.766, 9.817], [8.956, 8.503, 7.509], [1.646, 0.534, 9.993], [1.982, 0.88, 11.501], [6.244, 2.245, 8.879], [4.578, 7.365, 7.89], [5.369, 8.294, 5.622], [9.338, 4.465, 5.142], [7.314, 7.798, 11.418], [8.583, 6.984, 5.231], [2.973, 9.179, 6.363], [0.25, 2.692, 9.771], [1.333, 9.26, 6.32], [5.412, 1.902, 7.537], [2.582, 3.975, 10.299], [9.041, 8.372, 5.887], [4.177, 9.274, 12.84], [1.845, 1.586, 6.218], [2.378, 8.153, 18.963], [5.596, 4.886, 7.262], [6.687, 1.086, 13.929], [6.344, 9.85, 9.303], [3.397, 1.702, 5.809], [8.503, 6.648, 11.407], [3.217, 5.222, 8.002], [0.969, 8.95, 7.877], [6.674, 5.241, 5.002], [7.16, 8.207, 23.33], [9.956, 7.913, 17.888], [11.116, 6.468, 23.703], [0.908, 2.295, 14.677], [10.242, 1.119, 19.309], [10.201, 2.995, 19.995], [3.058, 9.965, 23.75], [5.863, 9.956, 23.7], [3.377, 4.709, 21.926], [0.658, 4.72, 21.74], [3.478, 9.66, 16.366], [5.064, 2.815, 20.061], [3.059, 6.459, 23.744], [8.633, 1.21, 21.939], [7.159, 1.208, 23.326], [8.305, 9.961, 23.756], [10.64, 4.884, 19.471], [0.664, 1.212, 21.743], [8.582, 3.082, 15.615], [11.109, 2.972, 23.694], [3.383, 1.21, 21.935], [5.39, 5.227, 14.026], [5.914, 8.202, 21.741], [8.636, 8.214, 21.945], [3.377, 6.46, 18.42], [3.606, 1.358, 14.745], [3.301, 1.503, 17.798], [5.906, 4.706, 21.734], [3.053, 2.964, 23.745], [4.793, 6.451, 20.119], [6.243, 1.028, 19.485], [5.124, 7.574, 15.025], [4.704, 1.778, 16.525], [0.666, 8.226, 21.75], [1.306, 10.412, 18.81], [8.63, 4.716, 21.933], [4.497, 6.459, 22.217], [8.3, 2.961, 23.745], [9.748, 6.464, 22.229], [1.909, 4.713, 23.323], [5.055, 5.627, 16.004], [5.912, 1.203, 21.738], [9.734, 9.892, 20.146], [5.862, 6.452, 23.695], [6.117, 8.204, 19.658], [1.278, 10.101, 12.241], [10.955, 8.424, 19.519], [8.214, 3.167, 17.718], [5.858, 2.96, 23.692], [5.49, 10.688, 17.732], [9.575, 7.227, 15.373], [1.915, 8.214, 23.333], [1.91, 1.213, 23.328], [6.049, 0.181, 15.141], [4.499, 9.96, 22.222], [8.305, 6.457, 23.754], [9.743, 2.965, 22.22], [9.506, 5.095, 17.702], [11.115, 9.972, 23.714], [4.493, 2.96, 22.215], [9.582, 5.116, 13.83], [5.012, 5.197, 17.974], [4.248, 3.697, 15.838], [5.569, 9.048, 16.29], [3.265, 6.349, 16.496], [7.155, 4.709, 23.322], [3.304, 10.061, 18.419], [9.752, 9.965, 22.234], [3.384, 8.212, 21.938], [5.854, 4.56, 19.642], [6.306, 2.658, 17.527], [10.066, 6.618, 20.152], [2.614, 5.346, 13.584], [5.851, 7.15, 11.675], [1.761, 7.475, 11.662], [0.711, 6.405, 13.8], [7.223, 5.609, 16.125], [3.643, 3.386, 13.807], [9.916, 1.65, 15.394], [8.185, 1.528, 18.972], [10.482, 10.281, 15.254], [7.57, 4.449, 14.015], [7.124, 9.814, 19.824], [1.926, 5.216, 18.924], [8.743, 8.97, 14.479], [2.285, 10.062, 14.638], [4.889, 8.16, 18.016], [6.208, 2.604, 14.147], [0.203, 4.743, 11.484], [10.053, 1.826, 17.313], [4.162, 7.044, 13.017], [7.513, 8.442, 16.363], [8.574, 6.81, 17.169], [1.463, 2.362, 11.986], [7.418, 7.013, 18.678], [7.703, 4.234, 19.31], [4.535, 10.008, 20.053]]}, "run_times": ["melt and quench of 2 cells with the learned potential PET-MAD, 64 runs (169 atoms): 2,068 to 5,326 s each on 4 vCPUs (AMD EPYC, Intel Xeon).", "r²SCAN relaxation, 127 runs (169 atoms): 461 to 5,617 s each on 16 vCPUs (AMD EPYC, Intel Xeon).", "HSE06 single point, 4 runs (169 atoms): 771 to 1,297 s each on 16 vCPUs (AMD EPYC, Intel Xeon)."]}